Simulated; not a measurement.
{"material": "amorphous Al₆₀Si₂₆Hf₁₄ oxide", "family": "amorphous high-κ oxides", "design": {"base": "Al", "second": "Si", "second_percent": 26, "third": "Hf", "third_percent": 14, "fourth": null, "fourth_percent": 0, "nitrogen": 0}, "nominal_atomic_percent": {"Al": 22.22, "Hf": 5.19, "O": 62.96, "Si": 9.63}, "method": "One cell of this glass, which learned potentials quenched from the melt and DFT then relaxed. One cell's values scatter about the glass's. Springs kept the hot anions from pairing. So fast a quench leaves more disorder than a real glass has, and the composition may really crystallise or unmix. VASP then calculated the cells in r²SCAN+rVV10 at one k-point, without spin. A cell counts as relaxed if no force is over 0.15 eV/Å. A learned potential proposes how the ions follow a strain or a field, and directions in which it slides are pinned. That can leave one cell's modulus a fifth too high. The moduli are Voigt's averages, an upper bound. Neighbours are counted within 1.32 times the cation's usual distance to its three nearest anions, and their means are over the cations. The mean bond length averages each kind of bond's median. The formation energy is from the elements' crystals and molecules, whose runs had their own cutoff and k-meshes, with no correction. The electrons' responses are plain r²SCAN's. The spectrum is of independent electrons on a finer mesh, with the empty bands raised by HSE06's shift. Tauc's line is fitted where α is 30,000 to 200,000 per cm, and no gap is given where it ends well below the cells' lowest transitions. The index is at 633 nm, from ε∞ in a finite field, with that spectrum's dispersion.", "check_against_measurements": {"summary": "Against measurements on dense films and bulk glasses of oxides and oxynitrides, this method's mean error, and its root-mean-square error in a change, were: density 1% low and 5% (45 cases); Young's modulus 18% low and 21% (29 cases); index 1% high and 3% (34 cases); dielectric constant κ 3% low and 37% (76 cases); Tauc gap 13% low and 23% (31 cases, and 1 with no value). Over amorphous materials of all sorts, they were 1% high and 2% for 50 bond lengths, and 1% high and 13% for 53 coordination numbers. No formation energy or thermal conductivity was compared.", "properties": {"density": {"bar": "met", "least_change_taken_as_resolved": "12%"}, "Young's modulus": {"bar": "missed, with an error in a change of 21% (23% among films), against a bar of 11% and 64% for predicting no change", "least_change_taken_as_resolved": "26%"}, "refractive index": {"bar": "missed, with an error in a change of 4.1% among films, against a bar of 3.5% and 19% for predicting no change", "least_change_taken_as_resolved": "7%"}, "dielectric constant κ": {"bar": "missed, with an error in a change of 37% (45% among films), against a bar of 15% and 90% for predicting no change", "least_change_taken_as_resolved": "57%"}, "Tauc gap": {"bar": "missed, with an error in a change of 23%, against a bar of 9% and 39% for predicting no change", "least_change_taken_as_resolved": "26%"}, "mean bond length": {"bar": "missed, with an error in a change of 2.7% among films, against a bar of 2% and 22% for predicting no change", "least_change_taken_as_resolved": "4%"}, "mean coordination number": {"bar": "missed, with an error in a change of 13% (15% among films), against a bar of 10% and 69% for predicting no change", "least_change_taken_as_resolved": "17%"}}}, "atoms_in_the_cell": {"Al": 22, "Hf": 5, "O": 61, "Si": 9}, "density_g_per_cm3": 4.027, "youngs_modulus_gpa": 119.672, "mean_coordination": 4.667, "mean_bond_length_angstrom": 1.831, "formation_energy_ev_per_atom": -3.194, "bulk_modulus_gpa": 92.008, "shear_modulus_gpa": 46.63, "failures": [], "structure_from_the_learned_potential": {"cubic_cell_side_angstrom": 10.386, "positions_angstrom": {"Al": [[4.582, 5.127, 0.827], [2.31, 7.943, 3.875], [1.952, 9.621, 1.178], [7.109, 2.973, 5.224], [9.696, 10.284, 10.055], [7.096, 0.123, 5.777], [3.913, 0.159, 4.939], [3.948, 3.558, 5.077], [3.769, 9.682, 8.788], [4.123, 2.15, 9.687], [7.389, 4.252, 1.018], [6.711, 1.429, 0.211], [5.249, 1.547, 7.307], [4.178, 8.056, 0.98], [6.308, 6.551, 9.374], [2.152, 4.353, 9.472], [5.567, 8.996, 3.445], [8.416, 5.364, 5.766], [9.928, 0.876, 6.862], [7.077, 6.976, 2.012], [1.086, 5.077, 5.359], [10.321, 7.733, 1.833]], "Hf": [[7.72, 3.083, 8.225], [1.974, 4.971, 2.399], [9.069, 8.726, 4.223], [4.888, 2.235, 2.61], [9.161, 8.309, 7.369]], "O": [[7.532, 7.822, 9.069], [4.619, 3.284, 6.948], [2.557, 9.386, 5.036], [6.99, 1.379, 2.005], [5.188, 0.187, 6.111], [2.366, 2.567, 9.933], [6.12, 1.734, 8.883], [7.309, 9.586, 7.407], [0.871, 6.345, 1.595], [5.523, 2.84, 4.45], [10.105, 5.153, 6.552], [0.511, 4.475, 9.098], [0.515, 8.459, 6.245], [2.833, 8.88, 7.6], [4.728, 3.867, 9.519], [2.974, 5.026, 8.071], [9.296, 2.124, 7.873], [3.828, 1.01, 8.348], [0.273, 9.097, 0.692], [0.534, 8.336, 3.444], [6.926, 1.816, 6.63], [1.005, 3.405, 1.589], [3.375, 3.392, 3.215], [3.083, 1.67, 5.147], [4.476, 5.242, 5.051], [8.639, 7.636, 2.39], [8.398, 5.002, 8.638], [8.323, 4.154, 4.412], [1.419, 0.624, 6.785], [9.346, 2.37, 2.774], [9.004, 10.068, 5.826], [5.655, 5.713, 8.002], [7.64, 1.409, 4.459], [8.554, 7.147, 5.674], [2.868, 4.917, 0.566], [6.98, 9.203, 4.447], [10.104, 6.978, 8.449], [0.067, 2.022, 5.447], [7.665, 2.939, 10.323], [5.707, 3.916, 1.642], [4.047, 5.95, 2.437], [4.903, 1.462, 0.695], [9.034, 10.198, 2.867], [0.351, 4.513, 3.822], [6.428, 6.298, 3.487], [7.779, 10.313, 10.054], [8.713, 4.762, 1.982], [5.399, 9.273, 9.249], [2.067, 0.907, 1.585], [3.163, 9.199, 10.352], [2.015, 6.256, 4.409], [4.395, 7.813, 4.191], [10.362, 1.402, 0.106], [6.953, 5.92, 0.549], [4.731, 6.73, 10.321], [9.9, 9.933, 8.334], [2.844, 8.456, 2.217], [2.099, 3.668, 5.816], [4.688, 0.172, 3.38], [5.799, 8.329, 1.811], [7.304, 4.236, 6.511]], "Si": [[4.854, 6.239, 3.876], [1.799, 9.366, 6.52], [8.28, 1.198, 2.993], [4.51, 4.589, 8.008], [1.275, 2.069, 0.764], [9.376, 3.923, 3.16], [9.918, 5.395, 8.29], [1.616, 2.063, 5.738], [6.944, 9.348, 8.953]]}}, "structure_relaxed_by_dft": {"cubic_cell_side_angstrom": 10.383, "positions_angstrom": {"Al": [[4.59, 5.137, 0.841], [2.327, 7.945, 3.858], [1.949, 9.624, 1.181], [7.109, 2.971, 5.224], [9.69, 10.281, 10.05], [7.1, 0.119, 5.771], [3.911, 0.151, 4.937], [3.951, 3.555, 5.077], [3.754, 9.67, 8.77], [4.121, 2.144, 9.68], [7.383, 4.257, 1.023], [6.706, 1.431, 0.216], [5.248, 1.54, 7.302], [4.182, 8.083, 0.965], [6.301, 6.562, 9.376], [2.155, 4.35, 9.479], [5.581, 8.996, 3.444], [8.412, 5.36, 5.767], [9.919, 0.88, 6.869], [7.084, 6.976, 2.018], [1.094, 5.085, 5.361], [10.317, 7.726, 1.825]], "Hf": [[7.71, 3.08, 8.223], [1.982, 4.973, 2.406], [9.102, 8.727, 4.237], [4.869, 2.228, 2.608], [9.133, 8.303, 7.37]], "O": [[7.534, 7.827, 9.069], [4.617, 3.276, 6.94], [2.554, 9.38, 5.025], [6.987, 1.38, 2.007], [5.19, 0.186, 6.103], [2.366, 2.564, 9.93], [6.121, 1.71, 8.88], [7.297, 9.583, 7.4], [0.887, 6.351, 1.591], [5.525, 2.841, 4.439], [10.107, 5.155, 6.548], [0.516, 4.485, 9.104], [0.482, 8.46, 6.212], [2.814, 8.858, 7.588], [4.735, 3.857, 9.508], [2.972, 5.023, 8.072], [9.298, 2.13, 7.886], [3.825, 1.001, 8.339], [0.269, 9.098, 0.691], [0.555, 8.341, 3.425], [6.927, 1.814, 6.632], [0.994, 3.412, 1.591], [3.364, 3.394, 3.227], [3.084, 1.663, 5.149], [4.472, 5.241, 5.064], [8.645, 7.629, 2.408], [8.393, 5.005, 8.62], [8.326, 4.147, 4.415], [1.413, 0.611, 6.772], [9.342, 2.368, 2.774], [8.997, 10.074, 5.832], [5.654, 5.718, 8.004], [7.635, 1.405, 4.463], [8.545, 7.142, 5.682], [2.887, 4.884, 0.579], [6.992, 9.196, 4.445], [10.102, 6.985, 8.445], [0.061, 2.029, 5.453], [7.65, 2.946, 10.32], [5.703, 3.916, 1.644], [4.043, 5.944, 2.451], [4.899, 1.453, 0.695], [9.041, 10.193, 2.876], [0.356, 4.52, 3.826], [6.43, 6.29, 3.486], [7.776, 10.313, 10.052], [8.713, 4.765, 1.981], [5.385, 9.254, 9.237], [2.074, 0.916, 1.596], [3.151, 9.212, 10.34], [2.018, 6.264, 4.406], [4.403, 7.816, 4.188], [10.361, 1.398, 0.106], [6.944, 5.925, 0.555], [4.725, 6.737, 10.326], [9.891, 9.929, 8.329], [2.863, 8.466, 2.209], [2.102, 3.668, 5.808], [4.696, 0.172, 3.382], [5.807, 8.329, 1.809], [7.294, 4.234, 6.508]], "Si": [[4.855, 6.236, 3.886], [1.782, 9.349, 6.501], [8.278, 1.193, 2.997], [4.512, 4.587, 8.001], [1.272, 2.073, 0.766], [9.382, 3.922, 3.159], [9.92, 5.398, 8.286], [1.616, 2.064, 5.738], [6.934, 9.354, 8.95]]}}, "run_times": ["melt and quench on the learned potential PET-MAD-S 1.6 (with VASP's single points, to correct its pressure), 6 runs (97 to 100 atoms): 6,521 to 7,112 s each on 4 vCPUs (AMD EPYC).", "r²SCAN+rVV10 relaxation in VASP, 6 runs (97 to 100 atoms): 231 to 605 s each on 16 vCPUs (AMD EPYC, Intel Xeon).", "r²SCAN response to a field in VASP, 4 runs (97 to 100 atoms): 555 to 1,516 s each on 16 vCPUs (AMD EPYC, Intel Xeon).", "r²SCAN+rVV10 force constants in VASP, 4 runs (97 to 100 atoms): 490 to 914 s each on 16 vCPUs (AMD EPYC, Intel Xeon).", "r²SCAN+rVV10 elastic constants in VASP, with no result: 1,140 s on 16 vCPUs (AMD EPYC).", "HSE06 levels in VASP, 4 runs (97 to 100 atoms): 80 to 155 s each on 16 vCPUs (AMD EPYC).", "r²SCAN optical spectrum in VASP, 4 runs (97 to 100 atoms): 446 to 584 s each on 16 vCPUs (AMD EPYC).", "r²SCAN+rVV10 elastic constants in VASP, 5 runs (97 to 100 atoms): 902 to 1,149 s each on 16 vCPUs (AMD EPYC)."]}